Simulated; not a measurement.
{"material": "amorphous SnO₂ on monolayer MoS₂", "family": "amorphous insulators on monolayer channels", "design": {"channel": "MoS2", "host": "Sn", "guest": "Sn", "share": 0.3, "nitrogen": 0}, "what": "one periodic stack of amorphous SnO₂ and monolayer MoS₂, with two interfaces", "formula": "Mo12Sn40H8O84S24", "method": "A stack is periodic, with one perfect trigonal prismatic sheet of 12 formula units between the two faces of a film of the insulator. The film was melted and quenched alone by the learned potential PET-MAD, with every mass set to 25 u, and four hydrogens on each face, which extra anions balance (two H₂O in an oxide). Restraints kept it within 21 Å, the anions apart, and each hydrogen on an anion near its face. That potential, with D3's dispersion, laid the sheet on the film and set the stack's height. Then r²SCAN+rVV10 relaxed its atoms for up to about eight steps at Γ, and r²SCAN at one other k-point lined up the sheet and the film's middle by the potentials at their atoms. The insulator's edges are medians over 6 cells of the glass alone, which PET-MAD quenched and r²SCAN relaxed. They are from PBE0 with 1/ε∞ of exact exchange, in one snapshot of PET-MAD's zero-point and 300 K vibrations. The sheet is cut from the 2H crystal, as r²SCAN+rVV10 relaxes that. Its edges are the free sheet's in HSE06, each moved as spin–orbit coupling moves r²SCAN's. The code is our DFT code, but for the crystal, the spin–orbit shifts and the glass's ε∞, which are VASP's.", "check_against_measurements": {"summary": "This method failed its check, against 20 barriers for holes by photoemission on MoS₂ and WS₂ of one or more layers. A change of insulator was 1.31 eV off (root mean square), where 0.5 was allowed and predicting no change gives 1.28. The values were 1.0 eV off, and the worst, one each of TiO₂ and ZnO, 2.5 eV. Three changes of channel on silica were 0.95 eV off, against 0.57. Six conduction edges by internal photoemission were from 0.4 eV too low to 1.4 eV too high. These figures are from before hydrogen was tethered to the anions in the melt. The channel's gap, which the barrier for electrons subtracts, is unchecked, as are the density, the permittivity and the bonds.", "properties": {}}, "caveats": ["The barriers rest on the dipoles of the film's faces, which the potential and the assumed amount of hydrogen set, and the standard errors leave that out. The potential feels no long-range field, and nothing keeps a film unpolarised. So a stack's barriers are for the film's middle, between faces whose own can differ by 2 eV. An insulator that is grown on a sheet may meet it quite differently, and its screening of the sheet's gap isn't included.", "A stack has a gap if r²SCAN gives it over 0.3 eV at its one k-point. The others are averaged in, and the mean is unsound if they are the majority.", "By our own rule, a cell is partly crystallised if its cations' strongest Bragg peak is over half a perfect crystal's. Glassy ones have 0.15 to 0.4 of it, and some lie between.", "The hybrid's gaps of these glasses can miss those of real films by about 2 eV either way. Silica's is 9.9 eV against a measured 8.9 (Afanas'ev and Stesmans, 2000).", "The quick quench leaves defects in some films, such as molecules of water, or silicon with under four anions."], "this_stack": {"electron_barrier_ev": -2.135, "hole_barrier_ev": 2.936, "r2scan_gap_at_one_k_point_ev": 0.202}, "mean_of_all_stacks": {"electron_barrier_ev": -1.781, "hole_barrier_ev": 2.582, "percent_with_a_gap": 81.25}, "partly_crystallised": false, "strongest_bragg_peak_of_the_cations": 0.267, "closest_pair_across_without_hydrogen": {"atoms": "S–O", "angstrom": 2.84}, "hydrogens_on_no_anion": 0, "oxygens_with_two_or_more_hydrogens": 0, "quench_ps": 14.4, "structure_from_learned_potential": {"lattice_angstrom": [[11.0, 0.0, 0.0], [-5.5, 9.526, 0.0], [0.0, 0.0, 26.151]], "sites_fractional": [["Mo", 0.1487, 0.6574, 0.052], ["S", 0.8118, 0.3198, 0.994], ["S", 0.8138, 0.3237, 0.1123], ["Mo", 0.3148, 0.9899, 0.052], ["S", 0.9813, 0.6565, 0.9926], ["S", 0.9823, 0.6571, 0.111], ["Mo", 0.1475, 0.1563, 0.0518], ["S", 0.8155, 0.8239, 0.9927], ["S", 0.8144, 0.8218, 0.1113], ["Mo", 0.315, 0.4903, 0.0515], ["S", 0.98, 0.1564, 0.9928], ["S", 0.9818, 0.1562, 0.1121], ["Mo", 0.4815, 0.8236, 0.052], ["S", 0.1466, 0.4888, 0.9935], ["S", 0.1488, 0.4906, 0.1114], ["Mo", 0.4807, 0.3224, 0.0506], ["S", 0.1484, 0.9899, 0.9924], ["S", 0.1483, 0.9904, 0.1114], ["Mo", 0.6474, 0.6557, 0.0513], ["S", 0.3133, 0.3232, 0.9917], ["S", 0.3156, 0.3244, 0.1101], ["Mo", 0.8146, 0.9899, 0.0524], ["S", 0.4814, 0.6578, 0.9921], ["S", 0.4813, 0.6561, 0.111], ["Mo", 0.6469, 0.1555, 0.0531], ["S", 0.3151, 0.8238, 0.9925], ["S", 0.3148, 0.8242, 0.1116], ["Mo", 0.8137, 0.4888, 0.052], ["S", 0.482, 0.1547, 0.9923], ["S", 0.48, 0.1576, 0.1113], ["Mo", 0.9823, 0.8234, 0.052], ["S", 0.6487, 0.4899, 0.9916], ["S", 0.6448, 0.4881, 0.11], ["Mo", 0.9797, 0.3218, 0.0528], ["S", 0.6484, 0.9904, 0.993], ["S", 0.648, 0.9894, 0.1122], ["Sn", 0.4442, 0.3235, 0.4166], ["O", 0.929, 0.4383, 0.8994], ["O", 0.2775, 0.4288, 0.7379], ["Sn", 0.3228, 0.2955, 0.7044], ["O", 0.7392, 0.8697, 0.8706], ["Sn", 0.2363, 0.3875, 0.5303], ["O", 0.459, 0.2539, 0.6555], ["O", 0.393, 0.8264, 0.4991], ["O", 0.1964, 0.0319, 0.6053], ["O", 0.4034, 0.0735, 0.5295], ["Sn", 0.6144, 0.4883, 0.5357], ["O", 0.5775, 0.3519, 0.477], ["O", 0.6156, 0.8214, 0.5946], ["Sn", 0.1701, 0.8739, 0.3174], ["Sn", 0.1392, 0.9568, 0.4306], ["Sn", 0.2156, 0.7364, 0.6604], ["O", 0.3639, 0.6693, 0.6604], ["O", 0.6478, 0.0915, 0.6692], ["O", 0.1586, 0.2565, 0.6513], ["O", 0.6613, 0.6761, 0.5108], ["O", 0.9518, 0.7866, 0.3391], ["O", 0.4785, 0.3558, 0.2564], ["O", 0.9938, 0.1877, 0.8511], ["O", 0.0657, 0.0733, 0.4027], ["O", 0.7963, 0.6678, 0.6935], ["O", 0.8934, 0.1623, 0.4462], ["O", 0.7254, 0.0087, 0.7747], ["O", 0.8789, 0.0695, 0.2685], ["Sn", 0.8955, 0.3738, 0.3494], ["O", 0.3643, 0.052, 0.3062], ["O", 0.1143, 0.9088, 0.5059], ["O", 0.6619, 0.5563, 0.6096], ["Sn", 0.3319, 0.9892, 0.7525], ["O", 0.2395, 0.8603, 0.8109], ["Sn", 0.2676, 0.704, 0.831], ["O", 0.1186, 0.6566, 0.4994], ["Sn", 0.9632, 0.8239, 0.7309], ["O", 0.8384, 0.3132, 0.5193], ["Sn", 0.6771, 0.3961, 0.6433], ["O", 0.9058, 0.8512, 0.5886], ["O", 0.7981, 0.5416, 0.1991], ["Sn", 0.6781, 0.5293, 0.7583], ["O", 0.397, 0.3638, 0.5584], ["O", 0.2001, 0.194, 0.2204], ["O", 0.05, 0.3348, 0.3587], ["O", 0.3812, 0.59, 0.5155], ["O", 0.8644, 0.4171, 0.6183], ["O", 0.2528, 0.1143, 0.7384], ["Sn", 0.8775, 0.1441, 0.527], ["Sn", 0.7243, 0.0335, 0.4039], ["O", 0.5277, 0.1337, 0.7707], ["Sn", 0.7419, 0.7645, 0.6397], ["O", 0.3658, 0.8842, 0.6082], ["O", 0.0947, 0.5409, 0.7965], ["O", 0.7379, 0.1751, 0.3481], ["Sn", 0.2511, 0.853, 0.5425], ["O", 0.8926, 0.6239, 0.7721], ["O", 0.8655, 0.7949, 0.2482], ["O", 0.1179, 0.0253, 0.3034], ["O", 0.9746, 0.9264, 0.7923], ["Sn", 0.267, 0.6327, 0.4645], ["O", 0.1377, 0.8339, 0.7074], ["Sn", 0.1003, 0.2663, 0.4189], ["O", 0.35, 0.1073, 0.4168], ["O", 0.3843, 0.8773, 0.7069], ["Sn", 0.5535, 0.7263, 0.8451], ["Sn", 0.5042, 0.1009, 0.3669], ["O", 0.1093, 0.7499, 0.259], ["O", 0.5619, 0.3882, 0.8097], ["O", 0.0833, 0.1825, 0.5369], ["O", 0.6039, 0.3048, 0.5714], ["O", 0.605, 0.8396, 0.4401], ["O", 0.426, 0.7822, 0.8808], ["O", 0.5258, 0.9292, 0.36], ["Sn", 0.9047, 0.9327, 0.3078], ["Sn", 0.5873, 0.8229, 0.5176], ["O", 0.4164, 0.7106, 0.7849], ["O", 0.8876, 0.5007, 0.4012], ["O", 0.6599, 0.0431, 0.5311], ["O", 0.7291, 0.3895, 0.7155], ["O", 0.6213, 0.7929, 0.6917], ["O", 0.9008, 0.1438, 0.6071], ["O", 0.2025, 0.5092, 0.8744], ["Sn", 0.0082, 0.3398, 0.6446], ["O", 0.1931, 0.8382, 0.3896], ["O", 0.915, 0.7837, 0.439], ["O", 0.7442, 0.558, 0.3147], ["O", 0.1014, 0.7059, 0.5934], ["O", 0.9199, 0.4553, 0.2823], ["Sn", 0.9419, 0.4793, 0.7438], ["Sn", 0.299, 0.1996, 0.2839], ["O", 0.621, 0.6667, 0.7811], ["Sn", 0.9705, 0.5156, 0.551], ["Sn", 0.5377, 0.4816, 0.3156], ["O", 0.5208, 0.6514, 0.307], ["O", 0.4612, 0.5353, 0.8773], ["O", 0.3269, 0.6226, 0.3958], ["Sn", 0.3812, 0.1832, 0.5858], ["O", 0.0777, 0.5398, 0.6844], ["O", 0.288, 0.3221, 0.456], ["O", 0.3407, 0.3303, 0.3478], ["Sn", 0.9018, 0.6207, 0.2629], ["Sn", 0.5213, 0.7419, 0.3713], ["O", 0.5682, 0.3065, 0.3626], ["O", 0.5945, 0.5502, 0.3955], ["O", 0.9124, 0.2864, 0.7116], ["Sn", 0.4465, 0.6189, 0.7239], ["Sn", 0.8833, 0.7948, 0.5143], ["O", 0.8335, 0.3205, 0.797], ["Sn", 0.7065, 0.1585, 0.742], ["Sn", 0.6166, 0.1919, 0.506], ["Sn", 0.0021, 0.3689, 0.8449], ["O", 0.9235, 0.9419, 0.6778], ["Sn", 0.0342, 0.0615, 0.6165], ["Sn", 0.8641, 0.0053, 0.8194], ["O", 0.1048, 0.4381, 0.578], ["O", 0.6085, 0.1183, 0.4357], ["O", 0.5213, 0.4797, 0.7036], ["Sn", 0.813, 0.6274, 0.3882], ["Sn", 0.5289, 0.8897, 0.6518], ["O", 0.8173, 0.9399, 0.5104], ["O", 0.7543, 0.8929, 0.3604], ["O", 0.123, 0.4171, 0.472], ["O", 0.837, 0.5855, 0.5276], ["H", 0.7458, 0.4409, 0.2028], ["H", 0.8234, 0.8016, 0.2167], ["H", 0.8146, 0.0908, 0.2863], ["H", 0.2661, 0.2754, 0.2012], ["H", 0.2856, 0.4966, 0.8773], ["H", 0.0085, 0.4945, 0.9211], ["H", 0.5572, 0.2981, 0.8035], ["H", 0.4852, 0.473, 0.8588]]}, "structure_after_r2scan": {"lattice_angstrom": [[11.0, 0.0, 0.0], [-5.5, 9.526, 0.0], [0.0, 0.0, 26.151]], "sites_fractional": [["Mo", 0.101, 0.6733, 0.0531], ["S", 0.7657, 0.3381, 0.9943], ["S", 0.7662, 0.3385, 0.1132], ["Mo", 0.2669, 0.0056, 0.0525], ["S", 0.9336, 0.6716, 0.993], ["S", 0.9353, 0.6744, 0.112], ["Mo", 0.1001, 0.1721, 0.0524], ["S", 0.7661, 0.8383, 0.993], ["S", 0.7677, 0.8386, 0.1123], ["Mo", 0.2681, 0.5061, 0.0532], ["S", 0.9331, 0.173, 0.993], ["S", 0.9338, 0.1713, 0.1126], ["Mo", 0.4339, 0.8385, 0.0528], ["S", 0.1008, 0.5058, 0.9949], ["S", 0.1006, 0.5061, 0.113], ["Mo", 0.434, 0.3388, 0.0524], ["S", 0.1005, 0.0058, 0.9925], ["S", 0.0996, 0.0051, 0.1118], ["Mo", 0.6001, 0.6715, 0.0528], ["S", 0.2674, 0.3396, 0.9929], ["S", 0.2672, 0.3384, 0.1119], ["Mo", 0.7671, 0.0054, 0.0527], ["S", 0.4338, 0.6719, 0.9933], ["S", 0.4343, 0.6724, 0.1128], ["Mo", 0.6001, 0.1715, 0.0532], ["S", 0.2675, 0.8386, 0.993], ["S", 0.2677, 0.8399, 0.1125], ["Mo", 0.7672, 0.5056, 0.0534], ["S", 0.4344, 0.1719, 0.993], ["S", 0.4331, 0.1719, 0.1123], ["Mo", 0.934, 0.8392, 0.0521], ["S", 0.6014, 0.5055, 0.9931], ["S", 0.5995, 0.5046, 0.1123], ["Mo", 0.9327, 0.3383, 0.0536], ["S", 0.6002, 0.0051, 0.9931], ["S", 0.6006, 0.0048, 0.1126], ["Sn", 0.4548, 0.3149, 0.4146], ["O", 0.9123, 0.4115, 0.8974], ["O", 0.286, 0.4254, 0.7348], ["Sn", 0.3349, 0.2927, 0.7033], ["O", 0.7539, 0.8702, 0.8683], ["Sn", 0.2463, 0.3776, 0.529], ["O", 0.4712, 0.2497, 0.6543], ["O", 0.4056, 0.8177, 0.4997], ["O", 0.2068, 0.0249, 0.6031], ["O", 0.4158, 0.068, 0.528], ["Sn", 0.625, 0.482, 0.535], ["O", 0.5876, 0.3459, 0.4757], ["O", 0.6277, 0.8167, 0.5946], ["Sn", 0.1923, 0.8612, 0.3156], ["Sn", 0.1477, 0.9442, 0.4264], ["Sn", 0.2285, 0.7342, 0.6594], ["O", 0.3758, 0.6668, 0.6592], ["O", 0.6584, 0.0901, 0.6679], ["O", 0.1722, 0.2517, 0.6497], ["O", 0.6729, 0.6708, 0.5111], ["O", 0.98, 0.7872, 0.3447], ["O", 0.5089, 0.3553, 0.2558], ["O", 0.0125, 0.1903, 0.8456], ["O", 0.0687, 0.0603, 0.3953], ["O", 0.8081, 0.6636, 0.6928], ["O", 0.9068, 0.1523, 0.4457], ["O", 0.7394, 0.0052, 0.7719], ["O", 0.9427, 0.1019, 0.2846], ["Sn", 0.9019, 0.3715, 0.3507], ["O", 0.3926, 0.0385, 0.3036], ["O", 0.1281, 0.9027, 0.5028], ["O", 0.6726, 0.5485, 0.6092], ["Sn", 0.3448, 0.9867, 0.7518], ["O", 0.2494, 0.8561, 0.8092], ["Sn", 0.2786, 0.701, 0.8309], ["O", 0.13, 0.65, 0.4977], ["Sn", 0.9754, 0.819, 0.7304], ["O", 0.8512, 0.3075, 0.5177], ["Sn", 0.6902, 0.3879, 0.6419], ["O", 0.9184, 0.844, 0.5886], ["O", 0.7832, 0.543, 0.2026], ["Sn", 0.6908, 0.5261, 0.7578], ["O", 0.4074, 0.354, 0.5567], ["O", 0.2428, 0.161, 0.2138], ["O", 0.0662, 0.3484, 0.3609], ["O", 0.3917, 0.5787, 0.5149], ["O", 0.8777, 0.4118, 0.6169], ["O", 0.2669, 0.112, 0.737], ["Sn", 0.8892, 0.1383, 0.527], ["Sn", 0.736, 0.0236, 0.4041], ["O", 0.5402, 0.1304, 0.7695], ["Sn", 0.7533, 0.7589, 0.6393], ["O", 0.379, 0.8845, 0.6075], ["O", 0.1062, 0.5367, 0.7963], ["O", 0.7525, 0.1688, 0.3492], ["Sn", 0.2641, 0.8489, 0.5413], ["O", 0.906, 0.621, 0.7711], ["O", 0.8899, 0.8109, 0.256], ["O", 0.1527, 0.0201, 0.3035], ["O", 0.9886, 0.9251, 0.7908], ["Sn", 0.279, 0.6246, 0.4645], ["O", 0.1495, 0.8319, 0.7049], ["Sn", 0.109, 0.2596, 0.4163], ["O", 0.3586, 0.0988, 0.414], ["O", 0.3965, 0.8738, 0.7066], ["Sn", 0.567, 0.727, 0.8442], ["Sn", 0.5199, 0.0926, 0.3673], ["O", 0.1168, 0.7403, 0.2568], ["O", 0.5779, 0.3855, 0.8095], ["O", 0.0943, 0.1738, 0.5364], ["O", 0.6167, 0.298, 0.5703], ["O", 0.6185, 0.8319, 0.4411], ["O", 0.4408, 0.787, 0.8781], ["O", 0.54, 0.9199, 0.3606], ["Sn", 0.9454, 0.9461, 0.319], ["Sn", 0.5995, 0.818, 0.518], ["O", 0.4243, 0.7031, 0.7842], ["O", 0.8889, 0.4937, 0.4035], ["O", 0.6719, 0.0376, 0.5314], ["O", 0.7419, 0.3864, 0.7143], ["O", 0.6326, 0.7887, 0.6911], ["O", 0.9132, 0.1392, 0.6067], ["O", 0.2059, 0.5107, 0.8777], ["Sn", 0.0225, 0.3363, 0.6439], ["O", 0.2181, 0.8322, 0.3886], ["O", 0.9236, 0.7799, 0.4393], ["O", 0.7554, 0.5716, 0.3156], ["O", 0.1159, 0.7008, 0.5918], ["O", 0.9224, 0.458, 0.2852], ["Sn", 0.9553, 0.476, 0.743], ["Sn", 0.3336, 0.1873, 0.2804], ["O", 0.6321, 0.6623, 0.7805], ["Sn", 0.9832, 0.5103, 0.5496], ["Sn", 0.5471, 0.481, 0.3143], ["O", 0.5201, 0.643, 0.3063], ["O", 0.4766, 0.5417, 0.8793], ["O", 0.3421, 0.6143, 0.3966], ["Sn", 0.3934, 0.1754, 0.5851], ["O", 0.0904, 0.538, 0.6834], ["O", 0.2928, 0.3062, 0.4528], ["O", 0.3567, 0.3189, 0.3435], ["Sn", 0.9073, 0.6227, 0.2614], ["Sn", 0.5362, 0.7333, 0.3721], ["O", 0.5842, 0.2981, 0.3629], ["O", 0.5998, 0.5441, 0.3954], ["O", 0.9259, 0.2826, 0.7104], ["Sn", 0.4578, 0.615, 0.7232], ["Sn", 0.8954, 0.7895, 0.5145], ["O", 0.8446, 0.3171, 0.7952], ["Sn", 0.7196, 0.1565, 0.7409], ["Sn", 0.6295, 0.1867, 0.5058], ["Sn", 0.0102, 0.3662, 0.8455], ["O", 0.9355, 0.9375, 0.6771], ["Sn", 0.0459, 0.056, 0.6159], ["Sn", 0.8789, 0.0054, 0.8175], ["O", 0.1166, 0.4312, 0.5767], ["O", 0.6191, 0.1077, 0.4363], ["O", 0.5321, 0.4751, 0.7037], ["Sn", 0.8214, 0.6243, 0.3888], ["Sn", 0.541, 0.8871, 0.6514], ["O", 0.8299, 0.9346, 0.511], ["O", 0.7668, 0.8828, 0.3608], ["O", 0.1345, 0.4082, 0.4714], ["O", 0.8486, 0.5797, 0.527], ["H", 0.6985, 0.4589, 0.2136], ["H", 0.8664, 0.8365, 0.2237], ["H", 0.8616, 0.1094, 0.2943], ["H", 0.3007, 0.2423, 0.1928], ["H", 0.2872, 0.4969, 0.8827], ["H", 0.9782, 0.4609, 0.9248], ["H", 0.5728, 0.2951, 0.8034], ["H", 0.501, 0.4769, 0.8631]]}, "definitions": "The barrier for holes is the channel's valence edge less the insulator's, and that for electrons is the insulator's conduction edge less the channel's. By our own rule, the glass's valence edge passes over one filled level for every 20 anions, which in oxides usually puts it 0.2 to 0.7 eV under the highest, and with nitrogen can put it further. Its conduction edge passes over up to as many empty levels that are spread over fewer than ten atoms.", "run_times": ["r²SCAN and HSE06 on the channel in our DFT code, 2 runs (3 to 12 atoms): 8 to 30 s each on 16 vCPUs (AMD EPYC, Intel Xeon).", "melt, quench and vibrations of the glass with PET-MAD, 6 runs (111 atoms): 838 to 2,584 s each on 4 vCPUs (AMD EPYC, Intel Xeon).", "r²SCAN relaxation of the glass in our DFT code, 6 runs (111 atoms): 96 to 337 s each on 16 vCPUs (AMD EPYC).", "levels of the glass in our DFT code, once with HSE06 and twice with dielectric-dependent PBE0, 6 runs (111 atoms): 281 to 1,157 s each on 16 vCPUs (AMD EPYC, Intel Xeon).", "melt and quench of the film with PET-MAD, 16 runs (132 atoms): 1,699 to 2,839 s each on 4 vCPUs (AMD EPYC).", "relaxation of the sheet on the film with PET-MAD and D3, 16 runs (168 atoms): 515 to 699 s each on 4 vCPUs (AMD EPYC).", "r²SCAN+rVV10 relaxation of the stack in our DFT code, 16 runs (168 atoms): 71 to 121 s each on 16 vCPUs (AMD EPYC, Intel Xeon)."]}